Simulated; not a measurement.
{"formula": "WRu2Zn", "space_group": "Fm-3m", "property": "relaxed structure and formation energy", "method": {"name": "r²SCAN", "program": "dft", "known_error": "On alloys and other crystals with few anions or none in our tests, it missed measured formation enthalpies by 0.05 eV per atom and volumes by 1.5% on average. Its competing phases and elements may have used any of our builds. Put on one zero, their energies agreed within 0.13 meV per atom in nine of ten, but about one magnetic run in fifty ended in another state."}, "notes": ["A learned potential took the relaxation's first steps, and DFT finished it. No distortion of lower symmetry was looked for, except any that an order of spins or orbitals brings, so the crystal may be unstable against one.", "The values with spin–orbit coupling rest on a further run, with no atom moved. All the others leave it out.", "The hull is built from a list of measured and predicted phases of these elements, in the same method. Most of those were relaxed by a learned potential and then loosely by DFT, which in a few left the potential's cell as it was.", "In our tests the cohesive energies of 22 transition metals missed by 0.4 eV per atom on average, and a compound carries its elements' errors in proportion.", "The states at the Fermi level are averaged over about 0.1 eV.", "The formation energy is relative to bcc W, hcp Ru and hcp Zn.", "Our list of phases has no other structure of this formula, so none was compared.", "The relaxed crystal is itself among the listed phases, one from the Materials Project."], "values": {"formation_energy_eV_per_atom": -0.175, "energy_above_hull_meV_per_atom": 0, "cohesive_energy_eV_per_atom": 5.68, "band_gap_eV": 0.0, "states_at_fermi_level_per_eV_per_atom": 0.11, "unenhanced_sommerfeld_coefficient_mJ_per_K2_per_mol_of_atoms": 0.27, "density_g_per_cm3": 13.36, "volume_Å3_per_atom": 14.03, "magnetic_order": "none", "formation_energy_with_spin_orbit_eV_per_atom": -0.169, "band_gap_with_spin_orbit_eV": 0.0, "states_at_fermi_level_with_spin_orbit_per_eV_per_atom": 0.12, "dimensions_of_bonding": 3, "is_polar": false, "nearest_neighbours_Å": {"Ru–Zn": 2.63, "W–Ru": 2.63}, "neighbours": {"W": "8 Ru at 2.63 Å and 6 Zn at 3.04 Å", "Ru": "4 W at 2.63 Å, 4 Zn at 2.63 Å and 6 Ru at 3.04 Å", "Zn": "8 Ru at 2.63 Å and 6 W at 3.04 Å"}, "lowest_mixture_of_other_formulas": [{"formula": "WRu3", "space_group": "P6_3/mmc", "share_of_atoms": 0.556, "formation_energy_eV_per_atom": -0.051, "structure_is_from": "the Materials Project"}, {"formula": "RuZn3", "space_group": "I4/mmm", "share_of_atoms": 0.333, "formation_energy_eV_per_atom": -0.175, "structure_is_from": "the Materials Project"}, {"formula": "W", "share_of_atoms": 0.111}], "energy_above_that_mixture_meV_per_atom": -88}, "structure": {"cell": {"a": 6.077}, "sites": [["W", "4a", 0, 0, 0], ["Ru", "8c", 0.25, 0.25, 0.25], ["Zn", "4b", 0.5, 0.5, 0.5]], "relaxed_in": "r²SCAN", "before_relaxation": {"source": "a calculated one from the Materials Project", "space_group": "Fm-3m", "cell": {"a": 6.088}, "sites": [["W", "4a", 0, 0, 0], ["Ru", "8c", 0.25, 0.25, 0.25], ["Zn", "4b", 0.5, 0.5, 0.5]]}}, "notes_on_the_results": {"notes": ["No lower state came from starting with parallel spins.", "Its electrons could fill whole bands, but these overlap the next by at least 0.95 eV."]}, "run_times": {"relaxation_and_ground_state": ["The learned potential PET-MAD, first guess at the structure, which DFT may not use (4 atoms): 24 s on 4 vCPUs (AMD EPYC).", "r²SCAN single point, 4 runs (4 atoms): from 3 s (8×8×8 k-mesh, spin-polarised, light settings) to 8 s (6×6×6 k-mesh, spin-polarised) on 4 vCPUs, summing to 19 s.", "r²SCAN relaxation, 2 runs (4 atoms, 4 steps): 4 s (9×9×9 k-mesh) and 8 s (16×16×16 k-mesh) on 4 vCPUs.", "r²SCAN single point with band energies (4 atoms, 9×9×9 k-mesh, bands at 132 k-points): 9 s on 4 vCPUs (Intel Xeon Platinum 8488C).", "r²SCAN single point with density of states (4 atoms, 14×14×14 k-mesh): 6 s on 4 vCPUs (Intel Xeon 6975P-C).", "r²SCAN+SOC single point with density of states (4 atoms, 14×14×14 k-mesh): 23 s on 4 vCPUs (Intel Xeon Platinum 8259CL).", "Together these used 6.2 vCPU-minutes."]}}